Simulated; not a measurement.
{"material": "amorphous SiO₂/largely crystalline HfO₂ with an oxide layer of Dy, at 10.9×10¹⁴ cations/cm²", "family": "thinner and thicker dipole layers between amorphous silica and largely crystalline hafnia", "design": {"dopant": "Dy", "codopant": null, "share": 50, "cations": 12}, "added_cations_1e14_per_cm2": {"Dy": 10.88}, "method": "Learned potentials made this structure. NEP89 quenched the two films, and PET-MAD relaxed them, and then, with every mass set to 25 u, melted the middle of the stack at 5000 K, held it at 3200 K for 4.5 ps, cooled it to 1400 K in 9 ps and then to 100 K, and relaxed it. r²SCAN in our DFT code at 500 eV (PAW, Γ point, dipole correction) then relaxed it for up to 12 steps, towards 0.12 eV/Å. Atoms tagged 0 stayed where the potentials put them, and those tagged 2 moved as one body. The undoped stacks' and crystalline oxides' values were calculated beforehand in our DFT code, with the same PAW files. A threshold shift is the vacuum step of a blank, which is the same stack with a layer of HfO₂, less this stack's. The learned potential is poor for open 4f shells, so it melted Y in place of Dy, and only the DFT relaxation tells the two apart. There Dy is trivalent, with its 4f electrons held in the core, so their levels are left out of the gap. The blank's layer has as many cations as this one. What HSE06 adds to the blank is taken from a blank with eight. No cell was tested for whether bonds still join the silica to the hafnia.", "check_against_measurements": "At this dose the method failed its check. With La, Al and Y, mean shifts from the blank were 0.37 V off, where predicting no shift gives 0.29, though the three came out in the measured order. From the stack with no layer, which wasn't the check's zero, they were 0.20 V off. The measured values were interpolated or scaled from other doses, and the other elements and quantities are unchecked at this one. Measured with Dy alone, in other stacks: about −0.25 V from a 1 nm cap, of which an unknown share reached the interface (Van Elshocht et al., Journal of Vacuum Science and Technology B 27, 209, 2009).", "limits": "There is no silicon channel, gate metal or fixed charge, and the layer was put at the interface by hand. The potentials have no explicit long-range electrostatics. PET-MAD's energies favour large dipoles more than r²SCAN's do, so it probably exaggerates differences between layers. The slab's free faces can set its gap. The melt's height is fixed by an assumed volume for each oxide, which the added thickness mostly repeats.", "note": "This is one small glass. Its step scatters from glass to glass by 0.6 to 1.2 V, depending on the layer, so only the mean of many is a prediction. A state's shares are as our DFT code divides it among the atoms, and another division would give other shares.", "caution": "Some of these results are doubtful; see the notes after them.", "zero_of_the_shifts": "The blank only adds HfO₂ to HfO₂, which should shift nothing, yet its vacuum step lies 0.41 ± 0.05 V from that of the stack with no layer, for an unknown cause. So the zero of these shifts is unsure by about that much, and those from the blank were mostly more negative than the measured ones.", "threshold_shift_of_all_cells_V": {"mean": -0.648, "standard_error": 0.07, "cells": 127, "mean_from_the_stack_with_no_layer": -0.243}, "r2SCAN": {"vacuum_step_hafnia_less_silica_eV": -0.471, "slab_gap_eV": 4.078, "highest_filled_state_shares": {"O": 0.95, "Si": 0.0, "Hf": 0.05, "Dy": 0.0}, "lowest_empty_state_shares": {"O": 0.51, "Si": 0.01, "Hf": 0.4, "Dy": 0.08}, "threshold_shift_V": -1.054, "largest_force_left_eV_per_angstrom": 0.077, "dopants": {"Dy": {"effective_coordination_number": 5.17, "oxygen_bond_angstrom": 2.257, "share_of_its_oxygens_on_Si": 0.4, "share_of_its_oxygens_on_Hf": 0.6}}, "Si_O_Si_bridges": 42, "oxygens_on_one_Si": 12, "O_O_bonds": 0}, "structure_from_the_learned_potentials": {"cell_angstrom": [10.5, 10.5, 31.0], "elements": "O O Si Si O O O O O Si O O O Si Si Si O O Si O Si O O Si O Si O Si O O O O O O O Si Si O Si O Si Si Si O O O Si Si O Si O O O O Si O O Si O O O O O O Si O O O O O Si O Hf O O O O Hf Hf Hf O O O O O Hf O Hf O Hf O O O O Hf Hf O O Hf O O O Hf Hf Hf O O O O Hf O O Hf O O Hf Hf O O O O O O O O Hf O Hf O O O O Hf O O O Hf Hf O Hf O O Hf O O Dy O Dy O Dy O O O Dy Dy O Dy O O Dy O O O Dy Dy Dy Dy O Dy O O O O O", "tags": "010111000101001111101011001110110110000000100001010000011011101101010011221212221111212121112222121211121222112221121122122111121112122122211212111111111111111111111111111111", "positions_angstrom": [[4.548, 9.423, 6.494], [9.815, 3.648, 9.496], [1.286, 8.733, 9.103], [9.754, 4.697, 10.688], [5.227, 6.974, 13.324], [7.018, 8.632, 12.477], [8.358, 1.677, 8.664], [8.595, 7.397, 7.957], [8.01, 4.345, 7.769], [4.499, 6.618, 10.441], [7.079, 8.586, 6.004], [0.746, 1.696, 11.293], [4.397, 6.359, 8.881], [4.321, 5.8, 7.384], [5.395, 8.431, 12.459], [0.949, 1.562, 15.675], [8.81, 8.522, 10.404], [9.697, 5.337, 14.113], [5.816, 5.536, 12.721], [0.946, 1.65, 8.646], [9.331, 7.338, 9.417], [2.76, 8.645, 8.415], [5.829, 1.302, 9.881], [3.785, 3.316, 12.766], [8.089, 6.135, 5.778], [7.242, 4.876, 6.424], [7.316, 5.353, 13.194], [4.262, 1.775, 10.012], [4.675, 9.543, 13.31], [6.336, 0.711, 5.522], [4.876, 8.129, 10.943], [3.054, 6.275, 11.041], [6.229, 2.314, 7.561], [4.993, 4.289, 13.289], [4.167, 2.87, 11.24], [0.662, 1.818, 7.035], [0.393, 9.435, 6.428], [3.767, 2.085, 8.496], [6.037, 2.273, 5.964], [2.039, 2.406, 6.459], [8.977, 3.139, 8.233], [6.831, 1.205, 8.562], [1.439, 0.919, 10.096], [0.237, 0.528, 6.129], [6.647, 10.227, 7.941], [4.456, 2.57, 5.823], [3.451, 2.866, 7.078], [8.412, 9.261, 11.803], [1.895, 8.942, 5.986], [1.928, 5.692, 12.005], [9.952, 2.892, 6.95], [6.951, 3.549, 5.452], [3.434, 4.455, 7.36], [9.718, 8.455, 5.835], [8.378, 7.651, 6.37], [3.06, 0.763, 10.371], [0.707, 5.177, 11.117], [3.227, 8.516, 6.841], [8.319, 0.338, 11.636], [9.076, 3.874, 11.946], [3.73, 2.239, 13.964], [3.613, 6.975, 6.514], [8.446, 2.944, 14.173], [5.634, 5.657, 11.114], [6.135, 9.835, 6.443], [8.906, 5.98, 10.202], [0.512, 7.299, 9.279], [9.385, 8.965, 13.083], [0.296, 9.447, 8.041], [5.799, 5.492, 6.818], [8.607, 4.419, 13.474], [1.141, 9.778, 10.322], [1.473, 0.113, 24.018], [5.308, 8.867, 23.539], [0.562, 5.764, 16.832], [0.105, 0.116, 25.491], [10.007, 8.165, 15.726], [9.31, 1.862, 25.118], [1.472, 7.113, 24.017], [9.31, 8.861, 25.121], [8.556, 6.951, 18.037], [4.479, 4.014, 20.418], [9.929, 0.25, 20.569], [6.61, 7.169, 21.813], [5.353, 7.116, 25.497], [5.712, 5.375, 21.215], [8.165, 0.112, 25.547], [0.43, 5.39, 21.32], [2.585, 1.863, 23.735], [8.184, 7.158, 20.08], [1.259, 3.601, 21.882], [10.158, 1.697, 16.761], [0.106, 7.115, 25.492], [8.165, 3.613, 25.545], [4.058, 8.861, 25.122], [6.722, 7.113, 24.023], [2.546, 8.861, 15.369], [0.058, 5.368, 23.534], [7.017, 5.528, 17.361], [7.833, 1.863, 23.735], [2.24, 0.809, 16.346], [4.224, 6.745, 20.667], [3.656, 1.679, 18.768], [1.473, 3.613, 24.018], [0.166, 8.907, 21.423], [8.164, 7.112, 25.548], [5.354, 0.114, 25.496], [7.834, 5.364, 23.734], [6.379, 0.303, 21.832], [1.211, 1.753, 21.016], [7.836, 8.862, 23.735], [5.354, 3.614, 25.497], [4.057, 5.362, 25.123], [4.828, 1.507, 16.901], [9.051, 5.666, 21.005], [4.058, 1.861, 25.124], [2.634, 9.371, 17.457], [6.746, 5.74, 19.485], [0.058, 8.867, 23.535], [5.307, 5.367, 23.54], [1.221, 7.17, 21.891], [0.105, 3.614, 25.49], [2.912, 3.614, 25.545], [3.29, 1.771, 20.88], [8.171, 0.562, 18.589], [5.209, 2.217, 21.355], [10.258, 7.838, 19.714], [6.722, 0.112, 24.024], [1.738, 0.982, 19.083], [6.567, 3.612, 21.91], [10.396, 2.534, 19.59], [2.913, 0.112, 25.546], [10.23, 0.693, 18.551], [0.058, 1.868, 23.533], [2.586, 8.863, 23.731], [0.553, 9.528, 17.755], [9.309, 5.362, 25.12], [6.721, 3.613, 24.023], [5.306, 1.868, 23.539], [0.034, 7.482, 17.655], [6.696, 8.973, 19.655], [2.912, 7.112, 25.544], [7.83, 10.42, 20.511], [2.585, 5.363, 23.733], [3.294, 5.444, 15.29], [0.219, 3.901, 17.89], [5.646, 1.497, 19.552], [4.506, 7.141, 15.705], [3.942, 10.048, 18.862], [1.212, 5.205, 14.864], [2.445, 4.301, 12.756], [2.311, 7.516, 17.974], [8.57, 4.074, 17.439], [6.054, 10.292, 17.8], [0.825, 8.733, 14.096], [4.664, 9.19, 16.545], [7.993, 8.6, 15.013], [6.78, 7.01, 15.916], [1.518, 6.766, 13.141], [7.82, 2.358, 16.234], [1.263, 3.146, 15.558], [0.451, 0.729, 14.358], [7.302, 10.496, 15.866], [4.217, 3.677, 16.099], [9.662, 1.605, 12.641], [4.055, 0.244, 14.996], [3.289, 5.574, 18.984], [1.485, 10.415, 21.907], [5.047, 8.644, 21.211], [6.363, 3.936, 16.159], [4.91, 5.74, 17.441], [8.639, 8.794, 21.361], [3.025, 3.46, 17.992], [1.152, 5.194, 19.498]]}, "structure_after_r2SCAN": {"cell_angstrom": [10.5, 10.5, 31.0], "elements": "O O Si Si O O O O O Si O O O Si Si Si O O Si O Si O O Si O Si O Si O O O O O O O Si Si O Si O Si Si Si O O O Si Si O Si O O O O Si O O Si O O O O O O Si O O O O O Si O Hf O O O O Hf Hf Hf O O O O O Hf O Hf O Hf O O O O Hf Hf O O Hf O O O Hf Hf Hf O O O O Hf O O Hf O O Hf Hf O O O O O O O O Hf O Hf O O O O Hf O O O Hf Hf O Hf O O Hf O O Dy O Dy O Dy O O O Dy Dy O Dy O O Dy O O O Dy Dy Dy Dy O Dy O O O O O", "tags": "010111000101001111101011001110110110000000100001010000011011101101010011221212221111212121112222121211121222112221121122122111121112122122211212111111111111111111111111111111", "positions_angstrom": [[4.548, 9.423, 6.494], [9.849, 3.649, 9.457], [1.286, 8.733, 9.103], [9.871, 4.681, 10.658], [5.417, 6.927, 13.226], [7.246, 8.594, 12.502], [8.358, 1.677, 8.664], [8.595, 7.397, 7.957], [8.01, 4.345, 7.769], [4.636, 6.624, 10.416], [7.079, 8.586, 6.004], [0.754, 1.707, 11.27], [4.397, 6.359, 8.881], [4.321, 5.8, 7.384], [5.616, 8.386, 12.403], [1.207, 1.634, 15.513], [8.855, 8.529, 10.361], [9.727, 5.218, 14.22], [5.939, 5.46, 12.639], [0.946, 1.65, 8.646], [9.346, 7.314, 9.411], [2.76, 8.645, 8.415], [5.826, 1.294, 9.869], [3.822, 3.345, 12.68], [8.089, 6.135, 5.778], [7.242, 4.876, 6.424], [7.433, 5.198, 13.07], [4.27, 1.772, 9.996], [4.859, 9.497, 13.207], [6.336, 0.711, 5.522], [5.179, 8.1, 10.856], [3.183, 6.441, 11.066], [6.229, 2.314, 7.561], [5.061, 4.266, 13.236], [4.184, 2.926, 11.151], [0.662, 1.818, 7.035], [0.393, 9.435, 6.428], [3.767, 2.085, 8.496], [6.037, 2.273, 5.964], [2.039, 2.406, 6.459], [8.977, 3.139, 8.233], [6.831, 1.205, 8.562], [1.45, 0.922, 10.09], [0.237, 0.528, 6.129], [6.647, 10.227, 7.941], [4.456, 2.57, 5.823], [3.451, 2.866, 7.078], [8.482, 9.377, 11.686], [1.895, 8.942, 5.986], [2.002, 5.75, 11.875], [9.952, 2.892, 6.95], [6.951, 3.549, 5.452], [3.434, 4.455, 7.36], [9.718, 8.455, 5.835], [8.378, 7.651, 6.37], [3.071, 0.764, 10.379], [0.868, 5.176, 10.91], [3.227, 8.516, 6.841], [8.219, 0.414, 11.409], [9.312, 3.846, 11.948], [3.759, 2.237, 13.834], [3.613, 6.975, 6.514], [8.546, 2.802, 14.082], [5.709, 5.567, 11.036], [6.135, 9.835, 6.443], [8.967, 5.961, 10.231], [0.512, 7.299, 9.279], [9.565, 9.391, 12.922], [0.296, 9.447, 8.041], [5.799, 5.492, 6.818], [8.728, 4.304, 13.448], [1.156, 9.777, 10.319], [1.722, 0.178, 23.727], [5.557, 8.933, 23.248], [0.834, 5.825, 16.667], [0.354, 0.182, 25.2], [10.206, 8.134, 15.442], [9.559, 1.928, 24.827], [1.721, 7.178, 23.726], [9.559, 8.927, 24.83], [8.776, 7.007, 17.768], [4.699, 4.108, 20.207], [10.16, 0.327, 20.336], [6.861, 7.25, 21.522], [5.602, 7.181, 25.206], [5.955, 5.454, 20.975], [8.414, 0.178, 25.256], [0.647, 5.45, 21.059], [2.834, 1.928, 23.444], [8.414, 7.223, 19.823], [1.491, 3.662, 21.608], [10.385, 1.742, 16.557], [0.355, 7.181, 25.201], [8.414, 3.679, 25.254], [4.306, 8.927, 24.831], [6.971, 7.179, 23.732], [2.711, 8.961, 15.222], [0.307, 5.434, 23.243], [7.234, 5.542, 17.147], [8.082, 1.929, 23.444], [2.493, 0.919, 16.241], [4.468, 6.813, 20.411], [3.859, 1.674, 18.502], [1.722, 3.679, 23.726], [0.416, 8.96, 21.156], [8.413, 7.178, 25.257], [5.602, 0.18, 25.205], [8.083, 5.43, 23.443], [6.632, 0.377, 21.545], [1.471, 1.799, 20.786], [8.085, 8.928, 23.444], [5.603, 3.68, 25.206], [4.306, 5.428, 24.832], [5.077, 1.514, 16.676], [9.272, 5.716, 20.726], [4.307, 1.927, 24.833], [2.853, 9.413, 17.362], [6.967, 5.809, 19.222], [0.307, 8.933, 23.244], [5.556, 5.433, 23.249], [1.462, 7.227, 21.601], [0.354, 3.68, 25.199], [3.161, 3.679, 25.254], [3.517, 1.871, 20.585], [8.413, 0.666, 18.343], [5.447, 2.299, 21.071], [10.489, 7.888, 19.446], [6.971, 0.178, 23.733], [2.015, 0.793, 18.858], [6.818, 3.672, 21.62], [10.787, 2.532, 19.296], [3.162, 0.178, 25.255], [10.492, 0.704, 18.312], [0.307, 1.933, 23.242], [2.835, 8.929, 23.44], [0.739, 9.545, 17.447], [9.558, 5.428, 24.828], [6.97, 3.679, 23.732], [5.555, 1.934, 23.248], [0.232, 7.526, 17.41], [6.975, 9.025, 19.395], [3.161, 7.178, 25.254], [8.09, 10.482, 20.257], [2.834, 5.429, 23.442], [3.448, 5.504, 15.113], [0.451, 3.937, 17.64], [5.864, 1.583, 19.264], [4.667, 7.174, 15.601], [4.256, 9.99, 18.779], [1.352, 5.284, 14.697], [2.521, 4.374, 12.651], [2.584, 7.552, 17.784], [8.784, 4.095, 17.296], [6.277, 10.303, 17.606], [1.025, 8.861, 13.929], [4.819, 9.234, 16.407], [8.169, 8.604, 14.848], [6.927, 7.044, 15.74], [1.476, 6.807, 12.975], [7.993, 2.335, 16.199], [1.48, 3.226, 15.405], [0.747, 0.758, 14.223], [7.517, 10.462, 15.7], [4.421, 3.744, 15.91], [9.688, 1.423, 12.629], [4.223, 0.26, 14.856], [3.509, 5.588, 18.8], [1.749, 10.451, 21.63], [5.262, 8.738, 20.883], [6.582, 3.94, 15.981], [5.102, 5.697, 17.219], [8.899, 8.852, 21.099], [3.244, 3.458, 17.802], [1.37, 5.231, 19.248]]}, "notes_on_the_results": {"known_limit": "Where our DFT code holds a lanthanide's 4f shell in the core, it uses pslibrary's PAW files with an added f projector. That projector was set by agreement with VASP, so a repeat in VASP isn't wholly independent. "}, "run_times": ["melt and quench of 2 cells with the learned potential PET-MAD, 64 runs (174 atoms): 2,479 to 5,408 s each on 4 vCPUs (AMD EPYC, Intel Xeon).", "r²SCAN relaxation in our DFT code, 127 runs (174 atoms): 151 to 1,354 s each on 16 vCPUs (AMD EPYC, Intel Xeon).", "HSE06 single point in our DFT code, 4 runs (174 atoms): 646 to 1,273 s each on 16 vCPUs (AMD EPYC, Intel Xeon)."]}